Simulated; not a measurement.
{"formula": "Y8Se3S4", "space_group": "C2/m", "property": "electric field gradients and quadrupole couplings", "method": {"name": "r²SCAN", "program": "dft", "known_error": "In our tests on 74 crystals, 83 quadrupole couplings of various elements lay typically 10% from the measured ones, and within 25% four times in five, though small ones can be far off."}, "notes": ["The gradients are for atoms at rest. Vzz is the tensor's principal value of largest size. A coupling is the size of eQVzz/h, for the isotope's tabulated quadrupole moment Q (Stone, IAEA, INDC(NDS)-0833, 2021). A site's number counts its element's sites in the structure's order."], "caution": "Some of these results are doubtful; see the notes after them.", "values": {"sites": {"Y1": {"Vzz_1e21_V_per_m2": 1.1, "asymmetry": 0.36}, "Y2": {"Vzz_1e21_V_per_m2": -1.16, "asymmetry": 0.56}, "Y3": {"Vzz_1e21_V_per_m2": 0.83, "asymmetry": 0.66}, "Y4": {"Vzz_1e21_V_per_m2": -0.97, "asymmetry": 0.26}, "Se1": {"Vzz_1e21_V_per_m2": -1.03, "asymmetry": 0.44}, "Se2": {"Vzz_1e21_V_per_m2": 0.68, "asymmetry": 0.59}, "S1": {"Vzz_1e21_V_per_m2": 0.18, "asymmetry": 0.22, "Vzz_axis": "at 90° to its shortest bond (to Y)", "isotope": "33S", "quadrupole_coupling_size_MHz": 0.294, "highest_NQR_line_MHz": 0.148}, "S2": {"Vzz_1e21_V_per_m2": 0.41, "asymmetry": 0.96, "Vzz_axis": "at 60° to its shortest bond (to Y)", "isotope": "33S", "quadrupole_coupling_size_MHz": 0.681, "highest_NQR_line_MHz": 0.389}, "S3": {"Vzz_1e21_V_per_m2": 0.24, "asymmetry": 0.79, "Vzz_axis": "at 31° to its shortest bond (to Y)", "isotope": "33S", "quadrupole_coupling_size_MHz": 0.406, "highest_NQR_line_MHz": 0.223}}}, "structure": {"cell": {"a": 11.21, "b": 11.224, "c": 7.911, "beta": 134.87}, "sites": [["Y", "4g", 0, 0.2611, 0], ["Y", "4h", 0, 0.2437, 0.5], ["Y", "4i", 0.2521, 0, 0.5171], ["Y", "4i", 0.2527, 0, 0.99], ["Se", "2a", 0, 0, 0], ["Se", "4f", 0.25, 0.25, 0.5], ["S", "2b", 0, 0.5, 0], ["S", "2c", 0, 0, 0.5], ["S", "4e", 0.25, 0.25, 0]], "relaxed_in": "r²SCAN", "starting_structure": "a calculated one from the Alexandria database"}, "ground_state": {"method": "r²SCAN", "program": "dft", "energy_above_hull_meV_per_atom": 27, "magnetic_order": "none"}, "notes_on_the_results": {"notes": ["At S1, a coarser mesh of k-points changes the gradient by 18%.", "At S3, a coarser mesh of k-points changes the gradient by 22%.", "By Löwdin's projections, S1's p orbital along the axis of Vzz holds 1.55 electrons, and the two across it 1.55 each on average; S2's p orbital along the axis of Vzz holds 1.55 electrons, and the two across it 1.56 each on average; S3's p orbital along the axis of Vzz holds 1.57 electrons, and the two across it 1.58 each on average. These counts move charge from anions to cations, so they compare only between sites with like neighbours, and to about 0.03 electron. In our tests an imbalance of under 0.2 electron followed the gradient poorly.", "At Y1, Y2, Y3, Y4, Se1 and Se2, a coarser mesh of k-points may change the gradient by up to a quarter, or by 0.04 × 10²¹ V/m² where it is small.", "Where the asymmetry is near 1, Vzz's sign and axis say little."]}, "run_times": {"this_property": ["r²SCAN single point with electric field gradients, 2 runs (15 atoms): 14 s (300 k-points) and 21 s (8×8×8 k-mesh) on 16 vCPUs (AMD EPYC).", "r²SCAN single point (15 atoms, 300 k-points): 21 s on 16 vCPUs (AMD EPYC).", "Together these used 15 vCPU-minutes."]}}